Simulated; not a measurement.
{"formula": "Sr2Pb2EuCu3O8", "space_group": "P4/mmm", "property": "surface energy and work function", "of": {"face": "(0 0 1)", "termination": "half a plane of Cu, with PbO at 1.81 Å beneath it as cut"}, "method": {"name": "r²SCAN on a slab", "program": "dft", "known_error": "In our r²SCAN tests on four faces of Fe and Ni, work functions were 0.25 to 1.0 eV too low, and Fe's mean surface energy matched measurement; other magnets' are untested."}, "notes": ["The slab was started in the crystal's magnetic order, and no other was tried at the face.", "Its f electrons can settle in other orbitals than the crystal's, which isn't checked directly. In our tests that moved a metal's surface energy by about 0.1 J/m², and made an oxide's far too high.", "The surface stress is rough: in our test on one face of a metal, it went from 0.8 to 1.9 N/m with the mesh and the thickness.", "The moments are sizes, for each element's outermost atoms, however deep those lie. Each is within a sphere whose radius is about 0.4 of its atom's shortest bond, so a change in that bond at the face changes the value by that alone.", "The cut leaves half of one plane on each side, and a face that ends in a whole plane can have very different values.", "The cut breaks 6.9 Cu–O (1.84 Å) bonds per nm², for the two new faces together.", "The slab is bare and stoichiometric. A learned potential (PET-OMat) chose its cut and starting positions, from which r²SCAN relaxed it, with its middle held. A reconstruction may have been missed, and no other thickness was tried.", "The values leave out spin–orbit coupling.", "The remaining notes are on the crystal's structure and ground state.", "r²SCAN puts Eu's filled 4f levels too high, which narrows the gap of a compound of divalent Eu or closes it, and its volume can be 5% too small. It also binds trivalent Eu too weakly, by about 0.6 eV for each Eu atom beyond its usual error, in our test against measurement. r²SCAN binds monovalent Cu in oxides too weakly against divalent Cu and the metal, by about 0.1 eV for each Cu atom in our test against measurement. So it makes Cu₂O unstable against CuO and Cu, though the real one is stable.", "Beside the open 4f shell of trivalent Ce, Eu or Yb, the gap in r²SCAN usually opens at the 4f levels, and was 4 to 8 times too narrow in our tests on five oxides.", "r²SCAN can choose the wrong magnetic order, or give one to a crystal that really has none."], "caution": "Some of these results are doubtful; see the notes after them.", "structure": {"cell": {"a": 3.817, "c": 15.843}, "sites": [["Sr", "2g", 0, 0, 0.2215], ["Pb", "2h", 0.5, 0.5, 0.3875], ["Eu", "1a", 0, 0, 0], ["Cu", "1b", 0, 0, 0.5], ["Cu", "2h", 0.5, 0.5, 0.1065], ["O", "2g", 0, 0, 0.3838], ["O", "2h", 0.5, 0.5, 0.2516], ["O", "4i", 0, 0.5, 0.0957]], "relaxed_in": "r²SCAN", "starting_structure": "a calculated one from the Materials Project", "slab": {"atoms": 64, "thickness_A": 15.8, "surface_cell": {"a": 5.4, "b": 10.79, "gamma": 90.0}}}, "values": {"surface_energy_J_per_m2": 0.83, "work_function_eV": 4.11, "tensile_surface_stress_averaged_over_directions_N_per_m": -1.0, "outer_atoms_move_out_from_slab_middle_A": {"Cu": -0.93}, "moment_within_spheres_of_topmost_atoms_μB": {"Cu": 0.0, "Eu": 6.06}, "their_moment_within_spheres_in_the_crystal_μB": {"Cu": 0.0, "Eu": 6.05}}, "ground_state": {"method": "r²SCAN", "program": "dft", "energy_above_hull_meV_per_atom": 7, "magnetic_order": "antiferromagnetic"}, "notes_on_the_results": {"notes": ["Relaxing moves Cu atoms by up to 1.3 Å, so the values are of a face that has rearranged, and may no longer end as it was cut.", "The slab has a gap of 0.13 eV, at whose middle the Fermi level is taken.", "The remaining notes are on the crystal's structure and ground state.", "Its Eu has a moment of about 6 μB, which marks it as trivalent, or nearly so. The real trivalent ion has no moment in its ground state, since its orbital moment, which is left out here, cancels its spin. r²SCAN also puts its one empty majority-spin 4f level at or just above the Fermi level, which closes any real gap or makes it far too narrow.", "The ground state's band edges weren't searched for again with spin–orbit coupling, so its gap with that may be too wide."]}, "run_times": {"this_property": ["The learned potential PET-OMat, first guess at the structure, which DFT may not use (32 atoms): 13 s on 4 vCPUs (AMD EPYC).", "The learned potential PET-OMat, screening and relaxations of candidate slabs, 5 runs: from 84 s (at most 96 atoms, 1 face) to 8.9 min (at most 96 atoms, 6 faces) on 16 vCPUs (AMD EPYC), summing to 24 min.", "r²SCAN relaxation in a fixed cell, 4 runs (spin-polarised, cell with vacuum): from 4.9 min (64 atoms, 28 k-points, 5 steps) to 13 min (96 atoms, 15 k-points, 6 steps) on 16 vCPUs (AMD EPYC), summing to 37 min.", "r²SCAN single point, 7 runs (spin-polarised): from 7.0 min (64 atoms, 66 k-points, cell with vacuum) to 18 min (96 atoms, 32 k-points, cell with vacuum) on 16 vCPUs (AMD EPYC), summing to 79 min.", "r²SCAN single point with band energies (64 atoms, 66 k-points, bands at 18 k-points, spin-polarised, cell with vacuum): 8.5 min on 16 vCPUs (AMD EPYC).", "Together these used 40 vCPU-hours.", "These runs were for 4 cuts of its faces together."]}}